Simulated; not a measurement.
{"film": "amorphous In–Zn oxide (In:Zn = 2:1)", "defect": "one added O", "series": "Added O atoms in amorphous In–Zn oxide (In:Zn = 2:1), from site to site", "method": "Plane-wave PAW DFT in our DFT code, at the one k-point (¼, ¼, ¼) and at the film's own fixed lattice. r²SCAN found the structures, with the middle of a smooth cutoff at 330 eV in the searches and then at 540 eV. HSE06, DD-PBE0 and HISS are single points at those structures, at 510 eV. DD-PBE0 has 1/ε∞ = 0.246 of exact exchange, by the film's calculated ε∞, and HISS is a double range-separated hybrid. An even number of electrons was relaxed without spin, and then tested for a lower magnetic state in r²SCAN, but in the hybrids only at a peroxide's saddles with a narrow gap. \"HSE06, relaxed\" is no single point, but has each structure converged again in HSE06. At each charge DFT relaxed starting structures about the site. Where a first round of those gave a form of the wanted sort, with an even number of electrons, a learned potential proposed more. The lowest form of that sort was taken, which needn't be the lowest in the cell. Where hops were searched, it then settled, step by step, into any lower minimum that it reaches with its charge kept, either over less than 0.2 eV or, if that minimum is no hop away, by a way no higher than its lowest hop. The film wasn't annealed about it. At −2 the added O is an oxide ion like the rest, and is taken to be the one that is left over when all O are matched to the perfect film's sites by the least movement. At 0 two O are bonded, as a peroxide. The first starts lay within about 3.5 Å of the chosen O, and were followed wherever they relaxed to. The charge −1, which has one hole within 4.2 Å of the added O, was searched from their forms. A single hole counts as trapped if two atoms have at least 0.45 of its spin in r²SCAN, by Hirshfeld's moments. r²SCAN tends to spread a hole, and to distort the film too little about it. It may find none where a hybrid would, and the hybrids' single points may bind one too weakly. That, or a missed form, would make the correlation energy U too low. So a hole was also relaxed in HSE06 directly, with the metals pushed back from one O near the defect, and the spin set there. It began from r²SCAN's lowest minimum, or from the form with no hole, and r²SCAN's starts may include its result. In \"HSE06, relaxed\", levels and comparisons between sites take the lower of the two forms, unless that hole went over 4.2 Å away. Where it's over 0.1 eV the lower, those comparisons leave out the other methods' values that involve this charge, as a film's means always do. They leave out those values in every method where HSE06's hole didn't stay at the defect, and r²SCAN's lies over 0.2 eV above one that spread or went elsewhere. A formation energy has the Fermi level at the same method's conduction edge, counts O from ½O₂ at rest, and has Kumagai and Oba's correction for a charge's images. A level (q/q′) is the Fermi level at which those charges' lowest forms tie. Unless they say otherwise, levels are counted from the same method's conduction edge in the perfect cell, with its atoms at rest, so a positive one is in the band. The valence edge is that cell's highest filled level, and a level under it means that the holes would rather be in the band. Two charges' forms may lie at different places, and what is calculated from both then includes the energy of that move. The edges are from a 2×2×2 mesh through Γ. Electrons that spread over more than a quarter of the atoms are the band's, and give no value. Atoms' charges and spins, lengths and harmonic wavenumbers are r²SCAN's, the last with all but the defect's own atoms held. A free energy adds the ideal gases, those atoms' modes and an O₂'s spin states, less the chosen O's three modes for each O of the film that those atoms include or replace, and no other change in the film's vibrations or edges. To see whether the glass itself had relaxed, each of r²SCAN's forms was undone and relaxed, which can miss a gain. A form one hop away wasn't, and may include one. It's the end of a hop that was recorded, and others may end lower. In, Ga and Zn count as bonded to O, F or N within 2.65, 2.35 and 2.5 Å, and to Cl within 0.35 more. Two anions are bonded within 2.1 Å, or 2.3 with Cl. A metal's count of O leaves out an added O₂. Its bond to O is broken or made if it passes that length by 0.15 Å on both sides. Coordinates are in Å from the middle of the defect's anions, or from the O that has most of a lone hole, as are a form's distances to the chosen site and to other forms. The film's change leaves out any atom that is added or taken out, with its bonds.", "film's_making": "The film is modelled by 8 cubic, periodic and stoichiometric cells of 168 atoms, with no surface and no hydrogen of their own. A learned potential cooled each from a melt, at 30 K/ps from 1,900 to 700 K, at no pressure. Most compositions were cooled more slowly, but those like this one then tend to crystallise. r²SCAN relaxed the cells to zero pressure, though a cube keeps a shear stress of about 1 GPa, and aged them: it put a vacancy (neutral, and +2) or a proton at each O, or a hydride beside each metal atom, relaxed, undid that and relaxed again, and kept any form that was over 0.04 eV lower with no O–O or metal–metal bond. A wider search can still find lower ones. A sputtered or ALD film isn't made so, and its structure may differ.", "known_errors": "At 30 sites of ten such defects in three compositions, r²SCAN's search was repeated with up to twice the starts and other random shakes. Of their 55 forms, 51 kept their energy within 0.05 eV. The other four differed by 0.3 to 0.5 eV (20 to 35% of r²SCAN's mean gap), two each way, so a search can miss a lower form. In cells four times as large, relaxed again in r²SCAN at the lower cutoff and with no new search, 55 formation energies moved by 0.13 eV, and 39 levels by 0.12 (root mean squares; both about 9% of that gap). Those of charged added O, of two holes and of two trapped electrons moved by up to 0.5. At the same structures, 16 r²SCAN levels differed in VASP by 0.04 eV, and 47 formation energies by 0.08 (root mean squares; 3 and 6% of that gap). From each method's conduction edge, 27 two-electron levels of added O, and of N, F or Cl in an O's place, lay on average 0.60 eV higher in r²SCAN than in the RPA with G₀W₀'s edge, and 0.42 higher in HSE06 (20 and 14% of G₀W₀'s gap). DD-PBE0's and HISS's differed from the RPA's by 2 and 4% of it (root mean squares).", "lab_check": "No energy or level of this defect in an amorphous film was compared with a measurement, so those and their trends with composition are unchecked. We found no sound measured energy of a peroxide of In, Ga or Zn. In crystals, the enthalpies of making Li₂O₂, SrO₂ and BaO₂ from their metals' oxides and O₂ were compared with measured ones, at 298 K and with r²SCAN's harmonic modes. HSE06's were too high by 0.29 eV for each added O (a root mean square; 49% of their size), which misses our bar of 0.2 eV, DD-PBE0's by 49%, HISS's by 41% and r²SCAN's by 27%. HSE06's changes between metals were off by 17% of the measured changes, within our bar of 50%. HSE06's gap of amorphous InGaZnO₄ is 21% under measured ones, and DD-PBE0's and HISS's are 8 to 9% over.", "cell": {"atoms": "In48 Zn24 O96", "side_Å": 13.0, "film's_density_g/cm³": 6.48}, "site": "cell 2, site 156, an O that was chosen at random, apart from its cell's others", "cell's_gap_eV": {"r²SCAN": 0.71, "HSE06": 1.81, "DD-PBE0": 2.46, "HISS": 2.69, "HSE06, relaxed": 1.94}, "calculated_static_permittivity_in_the_correction": 14.2, "charges": [{"charge": "0", "starting_structures": "42", "it_is": "a peroxide ion", "bonds": ["O–O at 1.491 Å"], "its_anions": [{"atom": "O", "its_metals_(and_how_many_O_each_has)": "Zn at 1.96 Å (4 O), In at 2.20 Å (6 O), In at 2.56 Å (5 O)", "Bader_charge_e": -0.73}, {"atom": "O", "its_metals_(and_how_many_O_each_has)": "Zn at 2.03 Å (4 O), In at 2.23 Å (6 O)", "Bader_charge_e": -0.69}], "from_the_chosen_site_Å": 3.51, "film's_change": {"furthest_move": "Zn by 0.87 Å", "move_over_0.5_Å": "2 Zn and 1 O", "bonds_broken": "2 Zn–O", "bonds_made": "1 In–O and 1 Zn–O"}, "atoms_within_3.5_Å_xyz": "O 0.47 0.42 0.39; O -0.47 -0.42 -0.39; Zn 2.21 -0.34 -0.09; Zn -2.36 0.04 0.21; In -0.22 -0.13 2.40; In -0.13 -0.56 -2.59; O 1.96 -0.45 -2.13; O -2.21 -0.91 1.91; O -2.46 1.87 -0.34; O 2.24 -2.24 -0.18; In 0.79 2.82 1.24; O -0.83 1.97 2.36; O 0.06 1.61 -2.78; O 0.46 -2.05 2.43; O 1.79 2.88 -0.67", "its_own_atoms'_wavenumbers_cm⁻¹": [852, 491, 440, 333, 275, 170], "formation_energy_eV": {"r²SCAN": 0.48, "HSE06, relaxed": 0.66}, "to_add_for_a_free_energy_eV": {"against": "0.2 bar of O₂"}}, {"charge": "−1", "starting_structures": "8, of which 6 spread the hole over many atoms", "its_anions": [{"atom": "O", "its_metals_(and_how_many_O_each_has)": "Zn at 2.00 Å (4 O), In at 2.17 Å (6 O), In at 2.46 Å (7 O)", "Bader_charge_e": -0.89, "spin": 0.65}], "atoms_with_at_least_0.1_of_the_hole's_spin": [{"atom": "O", "its_metals_(and_how_many_O_each_has)": "Zn at 2.00 Å (4 O), In at 2.17 Å (6 O), In at 2.46 Å (7 O)", "Bader_charge_e": -0.89, "spin": 0.65, "is_the_defect's_own_atom": true}, {"atom": "O", "its_metals_(and_how_many_O_each_has)": "Zn at 1.90 Å (4 O), In at 2.08 Å (6 O), In at 2.13 Å (5 O)", "Bader_charge_e": -1.15, "spin": 0.2, "from_the_first_Å": 2.33, "is_the_defect's_own_atom": false}], "from_the_chosen_site_Å": 4.55, "film's_change": {"furthest_move": "Zn by 1.15 Å", "move_over_0.5_Å": "2 Zn and 1 O", "bonds_broken": "2 Zn–O", "bonds_made": "1 In–O and 1 Zn–O"}, "atoms_within_3.5_Å_xyz": "O 0.00 0.00 0.00; Zn -1.66 0.92 0.62; In 0.34 0.41 -2.10; O 1.02 1.74 1.18; In 0.81 -2.31 -0.13; O -0.15 -1.69 -1.96; Zn 2.48 0.72 0.52; O 2.41 0.59 -1.58; O -2.92 -0.43 -0.01; O -1.75 0.12 2.44; O 2.77 -1.16 0.40; O -1.11 -2.67 0.98; In 0.24 0.95 2.94; O -1.86 0.87 -2.33; O 0.91 -1.00 3.01; O -1.96 2.78 0.20; In -2.63 -1.17 -1.91; O 0.51 2.59 -2.24", "formation_energy_eV": {"r²SCAN": 0.25, "HSE06": 0.38, "DD-PBE0": 0.09, "HISS": -0.35, "HSE06, relaxed": 0.44}, "of_which_the_images'_correction_in_r²SCAN_eV": 0.06, "the_hole_as_it_relaxed_in_HSE06_directly,_with_that_method's_lengths_and_spins": {"its_anions": [{"atom": "O", "its_metals_(and_how_many_O_each_has)": "Zn at 2.01 Å (4 O), In at 2.17 Å (6 O), In at 2.52 Å (7 O)", "spin": 0.75}], "atoms_with_at_least_0.1_of_the_hole's_spin": [{"atom": "O", "its_metals_(and_how_many_O_each_has)": "Zn at 2.01 Å (4 O), In at 2.17 Å (6 O), In at 2.52 Å (7 O)", "spin": 0.75, "is_the_defect's_own_atom": true}, {"atom": "O", "its_metals_(and_how_many_O_each_has)": "Zn at 1.90 Å (4 O), In at 2.06 Å (6 O), In at 2.12 Å (5 O)", "spin": 0.15, "from_the_first_Å": 2.34, "is_the_defect's_own_atom": false}], "from_the_chosen_site_Å": 4.55, "from_the_other_charges'_forms_Å": {"0": 1.3, "−2": 0.3}, "film's_change": {"furthest_move": "Zn by 1.12 Å", "move_over_0.5_Å": "2 Zn and 1 O", "bonds_broken": "2 Zn–O", "bonds_made": "1 In–O and 1 Zn–O"}, "formation_energy_eV": {"HSE06, relaxed": 0.44}}}, {"charge": "−2", "starting_structures": "48", "it_is": "an oxide ion", "its_anions": [{"atom": "O", "its_metals_(and_how_many_O_each_has)": "Zn at 1.97 Å (4 O), In at 2.12 Å (6 O), In at 2.16 Å (6 O), Zn at 2.26 Å (5 O)", "Bader_charge_e": -1.27}], "from_the_chosen_site_Å": 4.6, "film's_change": {"furthest_move": "Zn by 1.43 Å", "move_over_0.5_Å": "2 Zn and 1 O", "bonds_broken": "2 Zn–O", "bonds_made": "1 In–O and 1 Zn–O"}, "atoms_within_3.5_Å_xyz": "O 0.00 0.00 0.00; Zn -1.61 0.98 0.61; In 0.15 0.53 -2.05; In 0.47 -2.10 -0.13; Zn 2.02 0.86 0.57; O 0.81 2.09 1.34; O -0.42 -1.58 -2.06; O 2.22 0.78 -1.58; O 2.87 -0.83 0.49; O -3.07 -0.25 0.02; O -1.38 -2.56 1.04; O -1.91 0.31 2.48; O -2.05 1.02 -2.30; O 0.69 -0.76 3.08; In 0.06 1.21 3.04", "its_own_atoms'_wavenumbers_cm⁻¹": [516, 435, 358], "highest_filled_Kohn–Sham_level,_where_it's_over_the_valence_edge_and_lies_at_the_defect,_from_the_conduction_edge_eV": {"HSE06": -1.37, "DD-PBE0": -2.02, "HISS": -2.24, "HSE06, relaxed": -1.45}, "formation_energy_eV": {"r²SCAN": -0.06, "HSE06": -0.23, "DD-PBE0": -0.81, "HISS": -1.37, "HSE06, relaxed": -0.19}, "of_which_the_images'_correction_in_r²SCAN_eV": 0.34, "to_add_for_a_free_energy_eV": {"against": "0.2 bar of O₂", "100 °C": 0.39}}], "between_the_charges'_forms_in_r²SCAN_Å": {"0 and −1": 1.2, "0 and −2": 1.4, "−1 and −2": 0.3}, "levels_from_the_conduction_edge_eV": {"(0/−2)": {"r²SCAN": -0.27, "HSE06": -0.41, "DD-PBE0": -0.69, "HISS": -0.85, "HSE06, relaxed": -0.43}, "(0/−1)": {"r²SCAN": -0.23, "HSE06": -0.21, "DD-PBE0": -0.49, "HISS": -0.68, "HSE06, relaxed": -0.23}, "(−1/−2)": {"r²SCAN": -0.31, "HSE06": -0.61, "DD-PBE0": -0.89, "HISS": -1.02, "HSE06, relaxed": -0.63}}, "those_levels_over_the_valence_edge_eV": {"(0/−2)": {"r²SCAN": 0.44, "HSE06": 1.41, "DD-PBE0": 1.77, "HISS": 1.84, "HSE06, relaxed": 1.52}, "(0/−1)": {"r²SCAN": 0.48, "HSE06": 1.61, "DD-PBE0": 1.97, "HISS": 2.01, "HSE06, relaxed": 1.72}, "(−1/−2)": {"r²SCAN": 0.4, "HSE06": 1.21, "DD-PBE0": 1.57, "HISS": 1.67, "HSE06, relaxed": 1.31}}, "correlation_energy_U,_the_second_electron's_level_less_the_first's_eV": {"r²SCAN": -0.08, "HSE06": -0.4, "DD-PBE0": -0.4, "HISS": -0.34, "HSE06, relaxed": -0.4}, "stablest_of_these_charges_at_the_conduction_edge,_before_any_hop": {"r²SCAN": "−2", "HSE06": "−2", "DD-PBE0": "−2", "HISS": "−2", "HSE06, relaxed": "−2"}, "those_methods_agree_on_it": true, "notes": ["HSE06's relaxation of the perfect film moved an atom by 0.8 Å, so its formation energies may include a change of the film's own."], "note_on_the_runs": "A run of rough relaxations has up to four, with the time of all and the steps of the longest.", "run_times": ["rough r²SCAN relaxations of a search, in our DFT code, 37 runs (168 to 169 atoms): 47 to 1,650 s each on 4 vCPUs (AMD EPYC, Intel Xeon).", "relaxations with a learned potential, and not DFT, 2 runs (169 atoms): 6 to 8 s each on one shared H100.", "r²SCAN relaxation and single point, in our DFT code, 7 runs (168 to 169 atoms): 164 to 630 s each on 8 vCPUs (AMD EPYC, Intel Xeon).", "single points in HSE06, DD-PBE0, HISS, with the search for lower states, in our DFT code, 3 runs (169 atoms): 39 to 138 s each on one H100.", "HSE06 relaxation and single point, in our DFT code, 3 runs (169 atoms): 22 to 47 s each on one H100.", "r²SCAN force constants by finite differences, in our DFT code, 3 runs (168 to 169 atoms): 171 to 883 s each on 8 vCPUs (AMD EPYC, Intel Xeon).", "HSE06 relaxation and single point, in our DFT code (169 atoms): 1,730 s on 16 vCPUs (AMD EPYC).", "the molecule O₂ in each method, in our DFT code (2 atoms): 246 s on 8 vCPUs (AMD EPYC).", "single points in HSE06, DD-PBE0, HISS, with the search for lower states, in our DFT code (168 atoms): 50 s on one H200.", "HSE06 relaxation and single point, in our DFT code (168 atoms): 26 s on one H200.", "single points in r²SCAN, HSE06, DD-PBE0, HISS, with the search for lower states, in our DFT code (168 atoms): 145 s on one H200.", "single points in HSE06, with the search for lower states, in our DFT code (168 atoms): 40 s on one H200."]}